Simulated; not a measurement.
{"formula": "ScN", "space_group": "Fm-3m", "property": "point defect", "of": {"defect": "interstitial Li"}, "method": {"name": "HSE06 supercell at one k-point, with the atoms relaxed from where r²SCAN left them after a search in PBEsol, and corrected for its size, with r²SCAN's changes of energy in a larger supercell of 128 atoms", "program": "VASP 6.6.1, with our DFT code for the band gap and the permittivities, and pydefect 0.10.1 for the correction", "known_error": "This sort of defect wasn't checked systematically, but donors' levels deeper than 0.1 eV were 0.3 eV from measured ones on average, and anion vacancies' 0.5 eV; those tests had no larger supercell and no relaxation in the hybrid."}, "notes": ["Charges from +1 to −1 were calculated, in a supercell of 54 atoms whose images lie 9.5 Å apart. There, at one mean-value k-point, away from Γ, VASP relaxed four defect structures with PBEsol, and then, with r²SCAN, the best at each charge that the defect held. A relaxation stops, often at its first step in the second functional, once it is predicted to gain under 4 meV more in the first or 8 meV in the second, and that gain is counted. One that runs out of steps may have up to 50 meV left. The size correction (after Kumagai and Oba) uses a static permittivity of 50.", "Only the nearest neighbours are listed, so longer bonds may be left out.", "A shallow level's depth isn't the hybrid's own, since the model takes its mass and permittivity from the study in r²SCAN."], "caution": "Some of these results are doubtful; see the notes after them.", "values": {"host_band_gap_eV": 0.92, "stable_charges": [1, 0], "transition_levels": [{"charges": "+1/0", "above_valence_band_eV": 0.92, "below_conduction_band_eV": 0.0, "kind": "shallow donor"}]}, "structure": {"cell": {"a": 4.498}, "sites": [["Sc", "4a", 0, 0, 0], ["N", "4b", 0.5, 0.5, 0.5]], "relaxed_in": "r²SCAN", "starting_structure": "a measured one from the Crystallography Open Database"}, "ground_state": {"method": "r²SCAN", "program": "our DFT code", "energy_above_hull_meV_per_atom": 0, "magnetic_order": "none"}, "notes_on_the_results": {"notes": ["VASP then relaxed the perfect cell and two of the defect's structures in HSE06, on the same lattice. The perfect cell's atoms hardly moved. The valence-band top is the perfect cell's highest level, moved by r²SCAN's step from its k-point to the true top, and the gap of 0.9 eV is HSE06's by our DFT code.", "With r²SCAN, VASP also relaxed the states that are stable or nearly so in a larger supercell, of 128 atoms whose images lie 12.7 Å apart, and corrected them likewise. That changed their energies by −0.14 eV at +1. HSE06 wasn't run in that cell, and its energies at those charges are given the same changes.", "As the Fermi level rises through the gap, the defect's charge goes from +1 to 0. (+1/0) is shallow: no deeper state of its electron was found, and a hydrogen-like model with a calculated band mass of 0.25 free-electron masses binds it by under 0.01 eV. No negative state was found to be stable in the gap.", "Counting from the valence-band top, the study from r²SCAN's energies, in the same gap, has (+1/0) shallow, under 0.01 eV from the conduction-band bottom by a hydrogen-like model.", "At a charge of +1, it has 4 N at 1.93 Å and 4 Sc at 2.13 Å.", "In HSE06 some of the charge is in a band at a charge of 0, so that state is left out.", "The defect's own relaxation in HSE06 gained 0.00 eV at +1.", "These further numbers aren't settled. A state at a charge of 0 isn't counted, since some of the charge is in a band. If it is counted, then by HSE06's own states, at +1 and 0, (+1/0) lies 0.82 eV inside the conduction band. The energy of so spread an electron depends on the cell. At its one k-point, the perfect crystal's lowest empty level lies 0.99 eV above the conduction-band bottom, and the electron gains up to 0.21 eV by exchange with itself.", "The remaining notes are on the crystal's structure and ground state.", "In r²SCAN, a gap as narrow as this crystal's is often half the real one, or less."]}, "run_times": {"this_property": ["Our DFT code, r²SCAN single point (2 atoms, 7×7×7 k-mesh): 4 s on 4 vCPUs (AMD EPYC).", "Our DFT code, HSE06 single point with band energies (2 atoms, 9×9×9 k-mesh, bands at 1 k-point): 7 s on 16 vCPUs (AMD EPYC).", "Our DFT code, r²SCAN single point with band energies (2 atoms, 9×9×9 k-mesh, bands at 4 k-points): 3 s on 4 vCPUs (AMD EPYC).", "Our DFT code, r²SCAN DFPT Γ-point phonons, permittivity and Born charges with their ground state (2 atoms, 10×10×10 k-mesh, 14×14×14 k-mesh for the density and further k-points of its own for the field's response): 13 s on 4 vCPUs (AMD EPYC).", "pydefect, finite-size charge corrections, 6 runs: 2 to 3 s each on 4 vCPUs (AMD EPYC), summing to 13 s.", "Its runs, timed or not, include those on the perfect crystal, and the semilocal search for the defect's structures."]}}